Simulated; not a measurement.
{"title": "Dissociative adsorption, on bare W(110): AlHMe₂ monomer dissociates at its bond to H", "sort": "dissociative adsorption", "process": "Steps of this sort occur in chemical vapour and atomic layer deposition. These molecules and this surface are one of many combinations that were calculated for comparison, and need not be a working process.", "equation": "AlHMe₂ → AlMe₂* + H*", "notation": "A star marks what is bound to the surface. Me is methyl. AlHMe₂ arrives as a monomer. Such compounds can form dimers or chains, and the energies leave out what it takes to part those.", "surface": "bare W(110)", "molecules": ["AlHMe₂, hydridodimethylaluminium (DMAH)"], "series": [{"series": "on several surfaces: AlHMe₂ monomer dissociates at its bond to H", "what_changes": "the surface", "here": "bare W(110)"}], "method": {"slab": "The slab was cut from the bulk crystal, with 4 atomic layers. The lowest 2 are held at the bulk's places. The cell has r²SCAN+rVV10's own lattice constants. For this record DFT relaxed all but the 32 held atoms of the slab's 64 (W₆₄), in a periodic cell of 10.95 by 10.95 Å at 109° (1.13 nm²) that is 25 Å high.", "dft": "Plane-wave PAW DFT in our DFT code, with a cutoff of 510 eV (around which the plane waves fade out), a 3×3 mesh of k-points centred on Γ, Gaussian smearing of 0.2 eV and a dipole correction. Each gas is one molecule in a box, at the same cutoff. Structures were converged on r²SCAN+rVV10's own forces, to 0.03 eV/Å unless a doubt says otherwise, by our optimiser, in which a learned potential only chooses the next point. Each energy is then a single point with a search for lower electronic states, magnetic ones included. The values in rev-vdW-DF2 and RPBE are such single points on r²SCAN+rVV10's structures, and not those methods' own minima or saddles. RPBE has no dispersion term, so can put a state that dispersion binds, as it does a large adsorbed molecule, far too high.", "search": "Paths were searched with the potential PET-MAD (PET-MAD-S 1.6, learned from r²SCAN without spin), with D3(BJ) added. From 3 choices of reacting atoms it relaxed 224 poses with the bonds half made, tried to climb from 32 of them to saddles, and drove the bonds from 20 other starts, and found 28 paths, repeats included. The choices were of these sorts: over one W atom; with the molecule's Al brought to a W atom bonded to ten W, and its H to a W atom bonded to ten W. A second learned potential made 171 further searches for saddles and relaxed 200 poses of the adsorbed gas. The path that is given began as the second potential's proposal. 10 of the lowest paths were then tried in DFT. The record gives one that runs downhill from the gas if there is one, and otherwise the lowest, preferring those without side reactions. Each saddle has a negative curvature in DFT, and was followed down on both sides. A lower path, or another reaction altogether, may exist. Any barrier between the gas and the path's start wasn't searched for in DFT.", "zero_point_terms": "They are harmonic, from the vibrations of 12 atoms at and around the reacting bonds, with all the others held. Each is for r²SCAN+rVV10's own states, and needn't suit a method whose value is between others.", "warnings": "The optimiser's points go through the program's interface for dynamics, which can warn of a trajectory's energy whenever the search jumps to an unrelated structure. A real change of electronic state at a given structure shows against its single point, and is then listed as a doubt."}, "known_errors": ["This sort of step missed our check against measurements. Against 10 barriers from the gas to the dissociation of H₂, CH₄ and NH₃ on elemental metals, derived from experiments, r²SCAN+rVV10 was off by 0.34 eV on average (55% of their mean size), and too low in 9. Of 24 differences over 0.3 eV between those cases, r²SCAN+rVV10 had the right sign in 24, and was off by 0.26 eV (35%) on average. Most of the references are for a rigid face, where ours relaxes. That of H₂ on Ru is on the way in from the gas, where ours is a later saddle. No precursor was checked.", "In 97 random steps of this kind, searched with one potential, a second search with twice the tries found a path more than 0.1 eV lower, or one with no barrier, in 16, where barriers averaged 0.9 eV. Three slower ones hadn't ended, and neither search can find a mechanism that wasn't among its routes.", "On our structures, mostly of non-metals, VASP's single points repeated 133 of r²SCAN+rVV10's barriers to 0.008 eV on average (1% of their mean size), and 159 reaction energies to 0.012 eV (1%). A finer k-mesh moved such values by under 0.01 eV on average (under 1%), and by 0.17 eV at most.", "Energies are electronic ones, extrapolated to no smearing, with no zero-point, thermal or entropy terms and no spin–orbit coupling. They hold for this slab and coverage, and the slab's size wasn't varied for this case."], "doubts": ["Some of these results are doubtful; see the notes after them."], "reacting_bonds": {"site_and_mechanism": "with the molecule's Al brought to a W atom bonded to ten W, and its H to a W atom bonded to ten W", "bonds_to_break": ["Al65–H66"], "pairs_that_the_search_drew_together": ["Al65–W52", "H66–W53"]}, "outcome": "One saddle was found on the path.", "values": [{"quantity": "barrier", "definition": "The energy of the saddle less that of the path's start.", "eV": {"r²SCAN+rVV10": 0.11, "rev-vdW-DF2": 0.12, "RPBE": 0.12}, "agreement": "The slab's 2 methods with dispersion span 0.01 eV, or 9% of r²SCAN+rVV10's value.", "zero_point_term_to_add_eV": {"r²SCAN+rVV10": -0.06}}, {"quantity": "saddle's energy from the gas", "definition": "The energy of the saddle less that of the reactants apart. It's negative where the saddle lies below the gas's level.", "eV": {"r²SCAN+rVV10": -2.99, "rev-vdW-DF2": -2.58, "RPBE": -1.74}, "agreement": "The slab's 2 methods with dispersion agree on the sign, and span 0.41 eV, or 14% of r²SCAN+rVV10's value. RPBE, without dispersion, has the same sign as r²SCAN+rVV10.", "zero_point_term_to_add_eV": {"r²SCAN+rVV10": -0.01}}, {"quantity": "reverse barrier", "definition": "The energy of the saddle less that of the path's end.", "eV": {"r²SCAN+rVV10": 0.2, "rev-vdW-DF2": 0.16, "RPBE": 0.18}, "agreement": "The slab's 2 methods with dispersion span 0.04 eV, or 20% of r²SCAN+rVV10's value.", "zero_point_term_to_add_eV": {"r²SCAN+rVV10": -0.04}}, {"quantity": "adsorption energy", "definition": "The energy of the path's start less that of the reactants apart. It's negative where the gas binds, before it reacts. Only places near the reacting sites were searched.", "eV": {"r²SCAN+rVV10": -3.1, "rev-vdW-DF2": -2.7, "RPBE": -1.86}, "agreement": "The slab's 2 methods with dispersion agree on the sign, and span 0.40 eV, or 13% of r²SCAN+rVV10's value. RPBE, without dispersion, has the same sign as r²SCAN+rVV10.", "zero_point_term_to_add_eV": {"r²SCAN+rVV10": 0.05}}, {"quantity": "reaction energy", "definition": "The energy of the path's end less that of the reactants apart. It's negative where the step releases energy. The product is the minimum in which this path ends, and may not be the lowest.", "eV": {"r²SCAN+rVV10": -3.19, "rev-vdW-DF2": -2.74, "RPBE": -1.91}, "agreement": "The slab's 2 methods with dispersion agree on the sign, and span 0.45 eV, or 14% of r²SCAN+rVV10's value. RPBE, without dispersion, has the same sign as r²SCAN+rVV10.", "zero_point_term_to_add_eV": {"r²SCAN+rVV10": 0.03}}, {"quantity": "reaction energy to the lowest product found", "definition": "The same equation's energy, to the lowest product of a separate search over sites and conformers, which a learned potential proposed and DFT relaxed. No path to that product was calculated. This case's series take this value. Its route or site, before it relaxed: over one W atom. In it Al65 is bonded to C71, C67, W51, W56, W55 and W52; H66 is bonded to W49, W52 and W53.", "eV": {"r²SCAN+rVV10": -3.26, "rev-vdW-DF2": -2.8, "RPBE": -1.98}, "agreement": "The slab's 2 methods with dispersion agree on the sign, and span 0.46 eV, or 14% of r²SCAN+rVV10's value. RPBE, without dispersion, has the same sign as r²SCAN+rVV10."}], "rate_constants": {"about": "log₁₀ of rates in s⁻¹ over one saddle at one site, by harmonic transition-state theory. Each takes its method's energies, and r²SCAN+rVV10's quantum vibrations of the atoms that the zero-point terms cover, with those under 50 cm⁻¹ raised to that. The spread is that of the methods with dispersion. It isn't the whole error, since tunnelling, other paths, anharmonic motion and the other atoms' entropy are left out. None is given where a barrier is too low for the theory, or from a molecule that the method binds by under 3kT. They haven't been checked against measurements, and aren't rates of growth or etching.", "tables": [{"of": "Backwards from the path's end over the saddle.", "rates": [{"celsius": 100, "log10_per_second": {"r²SCAN+rVV10": 10.6, "rev-vdW-DF2": 11.1, "RPBE": 10.9}, "spread_in_decades": 0.5}, {"celsius": 200, "log10_per_second": {"r²SCAN+rVV10": 11.1, "rev-vdW-DF2": 11.5, "RPBE": 11.4}, "spread_in_decades": 0.4}, {"celsius": 300, "log10_per_second": {"r²SCAN+rVV10": 11.5, "rev-vdW-DF2": 11.8, "RPBE": 11.7}, "spread_in_decades": 0.3}, {"celsius": 400, "log10_per_second": {"r²SCAN+rVV10": 11.7, "rev-vdW-DF2": 12.0, "RPBE": 11.9}, "spread_in_decades": 0.3}]}]}, "states": {"about": "All of these are r²SCAN+rVV10's, unless a key names another method. An atom's number is its place in the cell, and a bonded neighbour is any atom within about 1.3 times the sum of the covalent radii, which at a saddle can be a mere contact. Energies count from the surface before the step, with any arriving gas far away. An imaginary wavenumber is from DFT's curvature along a direction that the optimiser's model gave, so its size is a lower limit. Where a molecule has no bound empty level, its LUMO is a state of its box. A d band's centre is taken from 10 eV below the Fermi level to 5 eV above. The dipole is the whole cell's, and is positive where its positive end is on top.", "in_order": [{"state": "the surface before the step", "is": "a minimum", "bonded_neighbours_Å": {"W52": "10 W at 2.68 to 3.16", "W53": "10 W at 2.68 to 3.16"}, "bader_charges_e": {"W52": -0.06, "W53": -0.06}, "work_function_eV": 4.99, "d_band_centres_from_the_fermi_level_eV": {"W52": -0.2, "W53": -0.2}, "dipole_e_Å": 0.06}, {"state": "the arriving gas", "is": "a molecule of AlC₂H₇", "lengths_Å": {"Al65–H66": 1.59}, "bonded_neighbours_Å": {"Al65": "H66 1.59, C67 1.95, C71 1.95", "H66": "Al65 1.59"}, "bader_charges_e": {"Al65": 2.32, "H66": -0.77}, "homo_lumo_gap_eV": {"r²SCAN+rVV10": 5.52}}, {"state": "the path's start", "is": "a minimum", "energy_eV": -3.1, "lengths_Å": {"Al65–H66": 1.79, "Al65–W52": 2.69, "H66–W53": 3.56}, "bonded_neighbours_Å": {"W52": "H66 1.82, Al65 2.69, 10 W at 2.72 to 3.26", "W53": "10 W at 2.65 to 3.17", "Al65": "H66 1.79, C67 1.95, C71 2.09, W52 2.69, W63 2.77, W51 2.79", "H66": "Al65 1.79, W52 1.82"}, "bader_charges_e": {"W52": 0.07, "W53": -0.04, "Al65": 2.08, "H66": -0.64, "sum over the atoms from the gas": 0.03}, "work_function_eV": 4.63, "dipole_e_Å": 0.28, "other_bonds_since_the_reactants": "W51–Al65, W51–C71, W52–H66 and W63–Al65 formed"}, {"state": "the saddle", "is": "a saddle", "energy_eV": -2.99, "lengths_Å": {"Al65–H66": 2.06, "Al65–W52": 2.63, "H66–W53": 3.22}, "imaginary_wavenumber_per_cm": 453, "bonded_neighbours_Å": {"W52": "H66 1.81, Al65 2.63, 10 W at 2.67 to 3.29", "W53": "10 W at 2.64 to 3.16", "Al65": "C67 1.95, C71 2.10, W52 2.63, W51 2.79, W63 2.83, W64 3.30", "H66": "W52 1.81"}, "bader_charges_e": {"W52": -0.17, "W53": -0.02, "Al65": 1.97, "H66": -0.51, "sum over the atoms from the gas": 0.03}, "work_function_eV": 4.62, "dipole_e_Å": 0.29, "other_bonds_since_the_reactants": "W51–Al65, W51–C71, W63–Al65 and W64–Al65 formed"}, {"state": "the path's end", "is": "a minimum", "energy_eV": -3.19, "lengths_Å": {"Al65–H66": 3.4, "Al65–W52": 2.74, "H66–W53": 2.05}, "bonded_neighbours_Å": {"W52": "H66 2.00, 10 W at 2.65 to 3.30, Al65 2.74", "W53": "H66 2.05, 10 W at 2.68 to 3.16", "Al65": "C67 1.95, C71 2.12, W63 2.69, W52 2.74, W51 2.78, W64 3.18", "H66": "W56 1.93, W52 2.00, W53 2.05"}, "bader_charges_e": {"W52": -0.22, "W53": 0.09, "Al65": 1.93, "H66": -0.49, "sum over the atoms from the gas": 0.04}, "work_function_eV": 4.62, "dipole_e_Å": 0.28, "other_bonds_since_the_reactants": "W51–Al65, W51–C71, W52–H66, W56–H66, W63–Al65 and W64–Al65 formed"}]}, "structures": {"about": "Positions in Å of the reacting groups and the atoms that hold them, with the vacuum along +z. The slab is periodic in its plane, so two bonded atoms may be printed a cell apart. The minima and saddles are r²SCAN+rVV10's.", "the path's start": "W51 5.47 -0.02 12.82; W52 4.58 2.62 12.69; W53 6.39 5.17 12.62; W56 7.33 2.60 12.62; W63 2.70 -0.04 12.61; W64 1.81 2.56 12.65; Al65 3.91 1.13 14.82; H66 4.60 2.75 14.50; C67 2.96 1.23 16.52; H68 2.16 1.97 16.48; H69 3.64 1.50 17.34; H70 2.50 0.27 16.77; C71 5.62 -0.01 15.19; H72 5.16 -0.76 15.84; H73 6.46 -0.57 14.70; H74 6.13 0.75 15.79", "the saddle": "W51 5.47 -0.06 12.80; W52 4.60 2.66 12.65; W53 6.39 5.19 12.61; W56 7.31 2.58 12.66; W63 2.71 -0.03 12.62; W64 1.84 2.57 12.68; Al65 4.00 1.24 14.79; H66 5.50 2.54 14.22; C67 3.24 1.61 16.55; H68 2.48 2.39 16.50; H69 4.01 1.93 17.26; H70 2.77 0.71 16.96; C71 5.57 -0.09 15.18; H72 5.00 -0.77 15.83; H73 6.34 -0.76 14.71; H74 6.16 0.60 15.79", "the path's end": "W51 5.46 0.00 12.85; W52 4.59 2.66 12.63; W53 6.37 5.17 12.64; W56 7.34 2.58 12.64; W63 2.70 -0.05 12.60; W64 1.85 2.58 12.69; Al65 3.79 1.13 14.76; H66 6.03 3.47 13.74; C67 3.12 1.57 16.54; H68 2.27 2.25 16.49; H69 3.89 2.04 17.15; H70 2.79 0.66 17.06; C71 5.54 0.02 15.20; H72 5.05 -0.69 15.86; H73 6.38 -0.57 14.74; H74 6.05 0.79 15.79"}, "notes_on_the_results": {"doubts": ["Off the path, the search met a minimum at -3.21 eV in r²SCAN+rVV10, in which bonds have already changed (W51–Al65, W51–C67, W56–Al65 and W63–C67 formed, and Al65–C67 parted). So there may be an easier way, and no value counts from it.", "Another proposed path, which might be lower, came to nothing in DFT. It reacted in another way first.", "One of the potential's lowest adsorbed complexes reacted as DFT relaxed it, by this step or another, so there may be a way with no barrier, or a deeper well before the saddle."]}, "run_times": ["search for the step's paths with the learned potential PET-MAD and D3(BJ) (74 atoms): 1,642 s on 16 vCPUs (AMD EPYC).", "first guesses at the step's saddles with the learned potential PET-MAD and D3(BJ) (74 atoms): 200 s on 16 vCPUs (AMD EPYC).", "searches for saddles and their ends with a learned potential, and not DFT, 3 runs (74 atoms): 25 to 52 s each on one shared H100.", "turning groups about their bonds, with no energies: 3 s on 4 vCPUs (AMD EPYC).", "relaxations with a learned potential, and not DFT, 2 runs (74 atoms): 30 to 44 s each on one shared H100.", "checks of the proposed structures with the learned potential PET-MAD and D3(BJ), 2 runs (74 atoms): 22 to 79 s each on 8 vCPUs (AMD EPYC).", "r²SCAN+rVV10 relaxation in our DFT code, with the learned potential PET-MAD choosing the steps, 8 runs (64 to 74 atoms): 88 to 428 s each on 16 vCPUs (AMD EPYC).", "r²SCAN+rVV10 single point in our DFT code, with a search for lower electronic states, 11 runs (64 to 74 atoms): 454 to 1,320 s each on 16 vCPUs (AMD EPYC, AMD EPYC 9755, Intel Xeon).", "r²SCAN+rVV10 relaxation of a molecule in our DFT code, with the learned potential PET-MAD choosing the steps (10 atoms): 75 s on 8 vCPUs (Intel Xeon).", "r²SCAN+rVV10 single point of a molecule in our DFT code, with a search for lower electronic states (10 atoms): 65 s on 8 vCPUs (Intel Xeon).", "r²SCAN+rVV10 search for saddles and their ends in our DFT code, with the learned potential PET-MAD choosing the steps (74 atoms): 9,562 s on 16 vCPUs (AMD EPYC).", "search for the lowest product with the learned potential PET-MAD and D3(BJ) (74 atoms): 211 s on 16 vCPUs (AMD EPYC).", "rev-vdW-DF2 single point in our DFT code, with a search for lower electronic states, 3 runs (64 to 74 atoms): 285 to 357 s each on 16 vCPUs (AMD EPYC).", "RPBE single point in our DFT code, with a search for lower electronic states, 3 runs (64 to 74 atoms): 319 to 2,257 s each on 16 vCPUs (AMD EPYC, Intel Xeon).", "rev-vdW-DF2 single point of a molecule in our DFT code, with a search for lower electronic states (10 atoms): 27 s on 8 vCPUs (Intel Xeon).", "RPBE single point of a molecule in our DFT code, with a search for lower electronic states (10 atoms): 13 s on 8 vCPUs (Intel Xeon).", "rev-vdW-DF2 single points on 3 structures in our DFT code, with a search for lower electronic states (74 atoms): 950 s on 16 vCPUs (AMD EPYC).", "RPBE single points on 3 structures in our DFT code, with a search for lower electronic states (74 atoms): 1,329 s on 16 vCPUs (Intel Xeon).", "r²SCAN+rVV10 force constants by finite differences in our DFT code, 5 runs (64 to 74 atoms): 504 to 6,037 s each on 16 vCPUs (AMD EPYC, Intel Xeon, Intel Xeon 6975P-C).", "r²SCAN+rVV10 force constants by finite differences in our DFT code (10 atoms): 367 s on 8 vCPUs (Intel Xeon)."]}